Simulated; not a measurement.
{"formula": "Sr3EuHf4O12", "space_group": "Pm", "property": "magnetic ordering temperature, exchange couplings and magnons", "method": {"name": "r²SCAN+U (U = 5.4 eV on Eu) linear response, with a classical Monte Carlo", "program": "The DFT code and UppASD 6.0.2", "known_error": "It gave 0.5 to 2.9 times the measured one, and came within a quarter for none."}, "notes": ["These values belong to the calculated collinear order, which may well not be the real one, and another order would have others.", "The spins are turned slightly, with all the electrons free to relax, and the energy is mapped on E = −Σ J e·e over pairs of unit vectors, so a positive J favours parallel spins.", "The Curie–Weiss temperature is much rougher than an ordering temperature, and can have the wrong sign where couplings compete.", "A coupling's neighbours are the number of such pairs that an atom of its first site has, on average.", "With the same couplings, quantum spins S would have mean-field and Curie–Weiss temperatures (S + 1)/S times as large as these classical ones.", "The model leaves out the spins' dipolar energy, which matters where they order at a few kelvin.", "With a U the couplings and magnons may still be too strong. Classical spins order too low, which can hide that in the temperature.", "The values leave out spin–orbit coupling.", "The remaining notes are on the crystal's structure and ground state.", "r²SCAN can make the volume of a compound of divalent Eu 5% too small.", "r²SCAN puts europium's filled 4f states too high, so the real gap may be much wider than r²SCAN's.", "With spin–orbit coupling a gap in r²SCAN is usually too narrow, so it needn't be nearer the real one than the gap without.", "r²SCAN can choose the wrong magnetic order, or give one to a crystal that really has none."], "caution": "Some of these results are doubtful; see the notes after them.", "structure": {"cell": {"a": 5.76, "b": 8.155, "c": 5.798, "beta": 90}, "sites": [["Sr", "1a", 0, 0, 0], ["Sr", "1a", 0.4879, 0, 0.5013], ["Sr", "1b", 0.5003, 0.5, 0.4451], ["Eu", "1b", 0.9853, 0.5, 0.9393], ["Hf", "2c", 0.4933, 0.2504, 0.9733], ["Hf", "2c", 0.9947, 0.2503, 0.4725], ["O", "1a", 0.5649, 0, 0.9591], ["O", "1a", 0.9232, 0, 0.4562], ["O", "1b", 0.0658, 0.5, 0.4925], ["O", "1b", 0.4181, 0.5, 0.9883], ["O", "2c", 0.212, 0.2118, 0.7555], ["O", "2c", 0.2784, 0.2129, 0.2571], ["O", "2c", 0.7125, 0.288, 0.6917], ["O", "2c", 0.778, 0.2897, 0.1898]], "relaxed_in": "r²SCAN", "starting_structure": "a guess, made by putting other elements into another crystal's structure, and relaxing or resizing it with learned potentials"}, "values": {"curie_temperature_K": 0.69, "mean_field_temperature_K": 1.7, "curie_weiss_temperature_K": 1.7, "model_keeps_the_order": true, "magnon_bandwidth_meV": 0.25, "mean_spins_with_what_they_induce_μB": {"Eu": 7.0}, "chief_couplings": [{"pair": "Eu–Eu", "distance_Å": 5.76, "neighbours": 2, "J_meV": 0.12}, {"pair": "Eu–Eu", "distance_Å": 5.8, "neighbours": 2, "J_meV": 0.09}]}, "ground_state": {"method": "r²SCAN", "program": "dft", "energy_above_hull_meV_per_atom": 1, "magnetic_order": "ferromagnetic", "kind_of_order_is_decided_in_this_method": false}, "notes_on_the_results": {"notes": ["Europium's couplings are weak, so they can be sensitive to the PAW data, to the U, and to the orbitals on which that acts, which here are orthogonalised pseudo-atomic ones.", "In this calculation it is an insulator.", "All of one atom's couplings add up to: Eu +0.43 meV. The model fades them out between 7 and 14 Å, and each sum is of the faded ones, though the chief couplings are given whole.", "In the model this order is stable against every small turn, so no spiral, canting or other order lies lower.", "In one direction its order has next to no stiffness, since its layers or chains are hardly coupled or since couplings cancel, and a lone layer or chain of such spins never quite orders. So the Monte Carlo's figure is only an estimate: the temperature at which the order spreads across the finite sample that was simulated, or across one of its layers. Whether and where the real crystal orders would depend on its anisotropy and on quantum fluctuations, which are left out.", "The magnons are from linear spin-wave theory without anisotropy, and the long waves' energy doesn't go as the square of their wavevector, so no stiffness is given for them.", "The response is on a k-mesh of 64 points, with a smearing of 0.05 eV.", "The remaining notes are on the crystal's structure and ground state.", "The magnetic order is undecided, since the lowest states are too close to rank with confidence."]}, "run_times": {"this_property": ["r²SCAN+U single point (20 atoms, 60 k-points, spin-polarised, light settings): 22 s on 16 vCPUs (Intel Xeon).", "r²SCAN+U single point with exchange couplings (20 atoms, 64 k-points, spin-polarised): 13 min on 8 vCPUs (Intel Xeon).", "UppASD, classical Heisenberg Monte Carlo temperature scan with the model's ground state and spin waves (1 spin and 19 couplings per cell, supercells of some thousands of spins): 2.6 min on 2 vCPUs (AMD EPYC).", "Together these used 2.0 vCPU-hours."]}}